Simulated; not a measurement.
{"conductor": "Pt (fcc)", "space_group": "Fm-3m (225)", "shape": "a free-standing (100) film", "atoms_in_the_bare_cut's_repeat": "Pt4", "nominal_thickness_nm_at_PBEsol's_lattice": 0.78, "series": ["The (100) films of Pt (fcc)", "Conductors' bare films of about 0.7 nm in thickness"], "about": "The ballistic conductance counts the channels that are open along the current, with the atoms at rest. It's the most that this perfect periodic structure could pass, with ideal contacts, and isn't a resistivity: a real line conducts far less once it's longer than a mean free path, and roughness can scatter its surface's states most.", "method": "Plane-wave PAW DFT in VASP, in PBEsol, r²SCAN, RPBE and PBEsol+SOC, at 450 eV, with the datasets Pt, about 15 Å of vacuum and no dipole correction. The structure is PBEsol's, and in r²SCAN and RPBE it's scaled evenly to that method's own bulk volume, without being relaxed again. PBEsol+SOC adds spin–orbit coupling to PBEsol's converged potential, without further self-consistency. The self-consistent run, which gives the work function, has a Gaussian smearing of 0.06 eV, and k-points that span 60 Å or more. In its fixed potential we took the bands and their slopes at 1233 k-points in PBEsol, on a mesh that is 3 times as fine near the Fermi level. Our own script then continued each level linearly across its cell of that mesh, found the chemical potential at 300 K, and averaged the number of open channels over the electrons' energies. The bulk's values are calculated likewise, along the same direction. The nominal thickness is that of a layer that holds the conductor's atoms at the bulk's mean volume for an atom. The excess energy is at 0 K, over as much of the bulk crystal as its atoms make. 1 fΩ m² is 10⁻¹⁵ Ω m², and one quantum is 77.5 µS.", "structure_found_by": "It's a flat cut through the crystal. It keeps PBEsol's bulk lattice along its plane, in the shortest repeat. PBEsol relaxed all its atoms, both as cut and from a shaken start with no symmetry. The shaken one ended no lower, to within 4 meV, so PBEsol then relaxed the other. Longer repeats and other packings weren't searched, so it needn't be the lowest form, and a real film might reconstruct or break up. PBEsol's relaxation has 0.1 eV of smearing, and k-points that span 40 Å or more. With those it also tried a start with parallel moments and one with mixed signs. No moment of 0.1 μB stayed that lowers the cell by 3 meV, so the final runs start with no spin.", "tests": "Our sums gave free electrons' exact conductance within 1% in one, two and three dimensions, but they can miscount at a node or a small gap, usually upwards, unless the mesh there is very fine. Several metals' bulk conductances are within about 1% of those that a second code, our DFT code, gave by another method, and CoSi's and CuAl2's within 3%. A finer mesh moved most tested bulks' by at most about 1%. In seven films, of Cu, Ru, Mo, NiAl, MoP, CoSi and NbAs, a cutoff of 600 eV, 5 Å more vacuum, denser k-points or a finer mesh for the bands moved r²SCAN's conductance by at most 1.1%, its excess energy by 0.4% and its work function by 0.03 eV (0.7%). ", "lab_check": "The conductance hasn't been checked against measurements. The work functions missed our check, on 24 clean faces of ten elements, in films of 1.5 nm or more, against Derry, Kern and Worth's recommended values (as arXiv:1902.07811 quotes them). On average r²SCAN's were 0.28 eV (5.9%) off, PBEsol's 0.20 eV (4.2%) and RPBE's 0.41 eV (8.7%), mostly too low, where our mark was 5%. Their changes between faces were 38 to 43% off, against a mark of 35%, though about 89% had the right sign.", "results": {"PBEsol": {"ballistic_conductance_along": {"[011]": {"in_quanta_of_2e2_over_h_per_nm_of_width": 16.1, "per_area_of_the_cross_section_per_fOhm_m2": 1.59, "the_bulk's_per_fOhm_m2": 2.14, "over_the_bulk's": 0.743, "quanta_with_the_chemical_potential_shifted_by_eV": {"-0.2": 16.2, "-0.1": 16.3, "+0.1": 14.8, "+0.2": 11.9}, "conductivity_over_the_bulk's_if_all_states_had_one_lifetime": 0.531}, "[001]": {"in_quanta_of_2e2_over_h_per_nm_of_width": 15.4, "per_area_of_the_cross_section_per_fOhm_m2": 1.53, "the_bulk's_per_fOhm_m2": 2.19, "over_the_bulk's": 0.698, "quanta_with_the_chemical_potential_shifted_by_eV": {"-0.2": 16.4, "-0.1": 16.0, "+0.1": 14.2, "+0.2": 11.5}, "conductivity_over_the_bulk's_if_all_states_had_one_lifetime": 0.531}}, "density_of_states_at_the_chemical_potential_per_eV_and_atom_of_the_conductor": 1.78, "the_bulk's_density_of_states": 2.0, "work_function_eV": 5.77, "excess_energy_eV_per_atom": 0.53, "excess_energy_per_nominal_surface_J_m2": 2.21}, "r²SCAN": {"lengths_scaled_by": 1.0068, "ballistic_conductance_along": {"[011]": {"in_quanta_of_2e2_over_h_per_nm_of_width": 15.1, "per_area_of_the_cross_section_per_fOhm_m2": 1.48, "the_bulk's_per_fOhm_m2": 2.03, "over_the_bulk's": 0.729, "quanta_with_the_chemical_potential_shifted_by_eV": {"-0.2": 15.4, "-0.1": 15.6, "+0.1": 14.1, "+0.2": 12.1}, "conductivity_over_the_bulk's_if_all_states_had_one_lifetime": 0.527}, "[001]": {"in_quanta_of_2e2_over_h_per_nm_of_width": 14.5, "per_area_of_the_cross_section_per_fOhm_m2": 1.42, "the_bulk's_per_fOhm_m2": 2.07, "over_the_bulk's": 0.687, "quanta_with_the_chemical_potential_shifted_by_eV": {"-0.2": 15.5, "-0.1": 15.2, "+0.1": 13.4, "+0.2": 11.6}, "conductivity_over_the_bulk's_if_all_states_had_one_lifetime": 0.527}}, "density_of_states_at_the_chemical_potential_per_eV_and_atom_of_the_conductor": 1.66, "the_bulk's_density_of_states": 1.97, "work_function_eV": 5.72, "excess_energy_eV_per_atom": 0.49, "excess_energy_per_nominal_surface_J_m2": 2.02}, "RPBE": {"lengths_scaled_by": 1.0189, "ballistic_conductance_along": {"[011]": {"in_quanta_of_2e2_over_h_per_nm_of_width": 15.3, "per_area_of_the_cross_section_per_fOhm_m2": 1.49, "the_bulk's_per_fOhm_m2": 2.01, "over_the_bulk's": 0.739, "quanta_with_the_chemical_potential_shifted_by_eV": {"-0.2": 15.3, "-0.1": 15.6, "+0.1": 14.0, "+0.2": 11.4}, "conductivity_over_the_bulk's_if_all_states_had_one_lifetime": 0.518}, "[001]": {"in_quanta_of_2e2_over_h_per_nm_of_width": 14.7, "per_area_of_the_cross_section_per_fOhm_m2": 1.43, "the_bulk's_per_fOhm_m2": 2.06, "over_the_bulk's": 0.694, "quanta_with_the_chemical_potential_shifted_by_eV": {"-0.2": 15.6, "-0.1": 15.2, "+0.1": 13.4, "+0.2": 11.2}, "conductivity_over_the_bulk's_if_all_states_had_one_lifetime": 0.518}}, "density_of_states_at_the_chemical_potential_per_eV_and_atom_of_the_conductor": 1.96, "the_bulk's_density_of_states": 2.21, "work_function_eV": 5.48, "excess_energy_eV_per_atom": 0.393, "excess_energy_per_nominal_surface_J_m2": 1.58}, "PBEsol+SOC": {"ballistic_conductance_along": {"[011]": {"in_quanta_of_2e2_over_h_per_nm_of_width": 11.9, "per_area_of_the_cross_section_per_fOhm_m2": 1.17, "the_bulk's_per_fOhm_m2": 1.76, "over_the_bulk's": 0.666, "quanta_with_the_chemical_potential_shifted_by_eV": {"-0.2": 12.1, "-0.1": 12.6, "+0.1": 12.9, "+0.2": 11.1}, "conductivity_over_the_bulk's_if_all_states_had_one_lifetime": 0.461}, "[001]": {"in_quanta_of_2e2_over_h_per_nm_of_width": 11.2, "per_area_of_the_cross_section_per_fOhm_m2": 1.11, "the_bulk's_per_fOhm_m2": 1.76, "over_the_bulk's": 0.629, "quanta_with_the_chemical_potential_shifted_by_eV": {"-0.2": 11.7, "-0.1": 11.9, "+0.1": 12.5, "+0.2": 10.9}, "conductivity_over_the_bulk's_if_all_states_had_one_lifetime": 0.461}}, "density_of_states_at_the_chemical_potential_per_eV_and_atom_of_the_conductor": 1.75, "the_bulk's_density_of_states": 1.74}}, "agreement_on_the_conductance_per_area": {"[011]": {"range_across_methods_as_percent_of_their_mean": 29, "it_is": "below the bulk's in every method"}, "[001]": {"range_across_methods_as_percent_of_their_mean": 31, "it_is": "below the bulk's in every method"}}, "inside_the_film": {"about": "In PBEsol. The shares of the conductance along [011] weigh each state by its projections on the atoms' spheres, which favour d orbitals.", "layers": 4, "spacings_of_the_top_layers_in_the_bulk_and_here_A": [[1.959, 1.899], [1.959, 1.931], [1.959, 1.899]], "percent_of_the_conductance_by_layer_from_the_top": [["Pt", 22.8], ["Pt", 27.2], ["Pt", 27.2], ["Pt", 22.8]]}, "structure_in_PBEsol": {"repeat_A": [[2.7698, 0.0, 0.0], [0.0, 2.7698, 0.0]], "currents'_directions": {"[011]": [1.0, 0.0, 0.0], "[001]": [0.707, 0.707, 0.0]}, "atoms_A": [["Pt", 1.385, 1.385, 7.585], ["Pt", 0.0, 0.0, 9.485], ["Pt", 1.385, 1.385, 11.415], ["Pt", 0.0, 0.0, 13.315]]}, "run_times": ["PBEsol relaxation of a bulk crystal, in VASP, 2 runs (1 atoms): 8 to 11 s each on 16 vCPUs (AMD EPYC).", "PBEsol bands of a bulk crystal, in VASP (1 atoms): 111 s on 16 vCPUs (AMD EPYC).", "r²SCAN relaxation of a bulk crystal, in VASP, 2 runs (1 atoms): 14 to 28 s each on 16 vCPUs (AMD EPYC).", "r²SCAN bands of a bulk crystal, in VASP (1 atoms): 319 s on 16 vCPUs (AMD EPYC).", "RPBE relaxation of a bulk crystal, in VASP, 2 runs (1 atoms): 6 to 22 s each on 16 vCPUs (AMD EPYC).", "RPBE bands of a bulk crystal, in VASP (1 atoms): 39 s on 16 vCPUs (AMD EPYC).", "PBEsol bands with spin–orbit coupling of a bulk crystal, in VASP (1 atoms): 564 s on 16 vCPUs (AMD EPYC).", "PBEsol relaxation of a film, in VASP, 3 runs (4 atoms): 24 to 85 s each on 16 vCPUs (AMD EPYC, Intel Xeon).", "PBEsol single point of a film, in VASP, 2 runs (4 atoms): 70 s each on 16 vCPUs (AMD EPYC).", "PBEsol bands of a film, in VASP (4 atoms): 485 s on 16 vCPUs (AMD EPYC).", "PBEsol single point of a bulk crystal, in VASP (1 atoms): 18 s on 16 vCPUs (AMD EPYC).", "r²SCAN bands of a film, in VASP (4 atoms): 932 s on 16 vCPUs (AMD EPYC).", "r²SCAN single point of a bulk crystal, in VASP (1 atoms): 30 s on 16 vCPUs (Intel Xeon).", "RPBE bands of a film, in VASP (4 atoms): 346 s on 16 vCPUs (Intel Xeon).", "RPBE single point of a bulk crystal, in VASP (1 atoms): 29 s on 16 vCPUs (AMD EPYC).", "PBEsol bands with spin–orbit coupling of a film, in VASP (4 atoms): 1,343 s on 16 vCPUs (AMD EPYC)."]}